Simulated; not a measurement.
{"material": "amorphous Zr₀.₇Er₀.₃O₁.₈₅ on 4H-SiC", "family": "amorphous insulators on GaN and silicon carbide", "design": {"channel": "4H-SiC", "host": "Zr", "guest": "Er", "share": 0.3, "nitrogen": 0}, "what": "one periodic stack of amorphous Zr₀.₇Er₀.₃O₁.₈₅ and 4H-SiC(0001), with two interfaces", "formula": "Er10Zr23C120H24O73Si120", "method": "Quenched from the melt with the learned potential PET-MAD, and partly relaxed in r²SCAN (our DFT code) with the channel's inner planes held. The barriers use this stack's line-up, HSE06 edges for the channel, and dielectric-dependent PBE0 edges for the vibrating glass. The channel is two mirrored halves, whose backs are capped with hydrogen and face each other across a gap.", "check_against_measurements": {"summary": "Barriers for holes were compared with 18 photoemission values from three groups, mostly of simple oxides on GaN. A change of insulator within one group's values was 0.63 eV off, against 1.03 eV for predicting no change, but among the metal oxides alone it was hardly better than predicting no change. Barriers for electrons failed the same check (1.6 eV off, no better than no change), and oxynitrides, the interface's own dipole and the other properties are unchecked.", "properties": {"barrier for holes": {"bar": "missed, with an error in a change of 0.63 eV, where 0.5 was allowed and predicting no change gives 1.03", "least_change_taken_as_resolved": "0.65 eV"}}, "failed": {"barrier for electrons": "an error in a change of 1.63 eV, against a bar of 0.50 and 1.60 for predicting no change"}}, "known_limit": "Against 12 measured cases on GaN and SiC, ten of this method's conduction edges were within about 0.8 eV, as often high as low. MgO's was about 3 eV too low, and that of an oxide of Al and Ti 1.5 eV too high. So a change in the barrier for electrons between insulators was no better than predicting none. Where our DFT code holds a lanthanide's 4f shell in the core, it uses pslibrary's PAW files with an added f projector. That projector was set by agreement with VASP, so a repeat in VASP isn't wholly independent.", "caveats": ["The learned potential treated Er as Y. DFT has Er with its 4f shell in the core, so the edges leave out any 4f levels.", "By our own rule, a cell is partly crystallised if its cations' strongest Bragg peak is over half a perfect crystal's. Glassy ones have 0.15 to 0.4 of it, and some lie between.", "The hybrid's gaps of these glasses can miss those of real films by about 2 eV either way. Silica's is 9.9 eV against a measured 8.9 (Afanas'ev and Stesmans, 2000), and MgO's barriers on GaN are 2.3 eV for holes and 0.1 for electrons, against a measured 1.2 and 2.8 (Supardan and colleagues, 2019)."], "quench_ps": 13.8, "partly_crystallised": false, "strongest_bragg_peak_of_the_cations": 0.297, "barriers_ev": {"electrons": 0.737, "holes": 1.9}, "r2scan_gap_at_one_k_point_ev": 1.669, "largest_force_left_ev_angstrom": 0.033, "structure_from_learned_potential": {"lattice_angstrom": [[9.228, 5.328, 0.0], [-9.228, 5.328, 0.0], [0.0, 0.0, 44.174]], "sites_fractional": [["Si", 0.0019, 0.5027, 0.6202], ["Si", 0.1722, 0.8416, 0.6195], ["Si", 0.0031, 0.0051, 0.6207], ["Si", 0.1685, 0.3362, 0.6218], ["Si", 0.3376, 0.6751, 0.6221], ["Si", 0.3336, 0.1704, 0.6216], ["Si", 0.5018, 0.5056, 0.6206], ["Si", 0.6695, 0.8401, 0.6216], ["Si", 0.5034, 0.0083, 0.6198], ["Si", 0.6674, 0.3377, 0.6208], ["Si", 0.8351, 0.674, 0.6203], ["Si", 0.8362, 0.1716, 0.6204], ["C", 0.1692, 0.6703, 0.6067], ["C", 0.3378, 0.0079, 0.6057], ["C", 0.169, 0.1705, 0.6066], ["C", 0.3342, 0.5052, 0.6076], ["C", 0.5034, 0.8397, 0.6067], ["C", 0.5005, 0.3367, 0.607], ["C", 0.6684, 0.6728, 0.6065], ["C", 0.8357, 0.0041, 0.6067], ["C", 0.6701, 0.1731, 0.6061], ["C", 0.8344, 0.5048, 0.6068], ["C", 0.0017, 0.838, 0.6061], ["C", 0.0031, 0.337, 0.6064], ["Si", 0.1672, 0.6669, 0.5637], ["Si", 0.3342, 0.0017, 0.5633], ["Si", 0.1671, 0.1672, 0.5637], ["Si", 0.3331, 0.5009, 0.5641], ["Si", 0.5005, 0.8342, 0.5638], ["Si", 0.4998, 0.3334, 0.5638], ["Si", 0.6669, 0.668, 0.5636], ["Si", 0.8335, 0.0004, 0.5637], ["Si", 0.6672, 0.1678, 0.5634], ["Si", 0.8333, 0.5007, 0.5636], ["Si", 0.9999, 0.834, 0.5634], ["Si", 0.0008, 0.3339, 0.5636], ["C", 0.1667, 0.5, 0.5492], ["C", 0.3333, 0.8333, 0.5492], ["C", 0.1667, 1.0, 0.5492], ["C", 0.3333, 0.3333, 0.5492], ["C", 0.5, 0.6667, 0.5492], ["C", 0.5, 0.1667, 0.5492], ["C", 0.6667, 0.5, 0.5492], ["C", 0.8333, 0.8333, 0.5492], ["C", 0.6667, 1.0, 0.5492], ["C", 0.8333, 0.3333, 0.5492], ["C", 0.0, 0.6667, 0.5492], ["C", 0.0, 0.1667, 0.5492], ["Si", 0.1667, 0.5, 0.5064], ["Si", 0.3333, 0.8333, 0.5064], ["Si", 0.1667, 1.0, 0.5064], ["Si", 0.3333, 0.3333, 0.5064], ["Si", 0.5, 0.6667, 0.5064], ["Si", 0.5, 0.1667, 0.5064], ["Si", 0.6667, 0.5, 0.5064], ["Si", 0.8333, 0.8333, 0.5064], ["Si", 0.6667, 1.0, 0.5064], ["Si", 0.8333, 0.3333, 0.5064], ["Si", 0.0, 0.6667, 0.5064], ["Si", 0.0, 0.1667, 0.5064], ["C", 0.1667, 0.6667, 0.4921], ["C", 0.3333, 0.0, 0.4921], ["C", 0.1667, 0.1667, 0.4921], ["C", 0.3333, 0.5, 0.4921], ["C", 0.5, 0.8333, 0.4921], ["C", 0.5, 0.3333, 0.4921], ["C", 0.6667, 0.6667, 0.4921], ["C", 0.8333, 0.0, 0.4921], ["C", 0.6667, 0.1667, 0.4921], ["C", 0.8333, 0.5, 0.4921], ["C", 0.0, 0.8333, 0.4921], ["C", 0.0, 0.3333, 0.4921], ["Si", 0.1667, 0.6667, 0.4494], ["Si", 0.3333, 0.0, 0.4494], ["Si", 0.1667, 0.1667, 0.4494], ["Si", 0.3333, 0.5, 0.4494], ["Si", 0.5, 0.8333, 0.4494], ["Si", 0.5, 0.3333, 0.4494], ["Si", 0.6667, 0.6667, 0.4494], ["Si", 0.8333, 0.0, 0.4494], ["Si", 0.6667, 0.1667, 0.4494], ["Si", 0.8333, 0.5, 0.4494], ["Si", 0.0, 0.8333, 0.4494], ["Si", 0.0, 0.3333, 0.4494], ["C", 1.0, 0.5, 0.4352], ["C", 0.1667, 0.8333, 0.4352], ["C", 0.0, 0.0, 0.4352], ["C", 0.1667, 0.3333, 0.4352], ["C", 0.3333, 0.6667, 0.4352], ["C", 0.3333, 0.1667, 0.4352], ["C", 0.5, 0.5, 0.4352], ["C", 0.6667, 0.8333, 0.4352], ["C", 0.5, 1.0, 0.4352], ["C", 0.6667, 0.3333, 0.4352], ["C", 0.8333, 0.6667, 0.4352], ["C", 0.8333, 0.1667, 0.4352], ["Si", 1.0, 0.5, 0.3924], ["Si", 0.1667, 0.8333, 0.3924], ["Si", 0.0, 0.0, 0.3924], ["Si", 0.1667, 0.3333, 0.3924], ["Si", 0.3333, 0.6667, 0.3924], ["Si", 0.3333, 0.1667, 0.3924], ["Si", 0.5, 0.5, 0.3924], ["Si", 0.6667, 0.8333, 0.3924], ["Si", 0.5, 1.0, 0.3924], ["Si", 0.6667, 0.3333, 0.3924], ["Si", 0.8333, 0.6667, 0.3924], ["Si", 0.8333, 0.1667, 0.3924], ["C", 0.1667, 0.6667, 0.3781], ["C", 0.3333, 0.0, 0.3781], ["C", 0.1667, 0.1667, 0.3781], ["C", 0.3333, 0.5, 0.3781], ["C", 0.5, 0.8333, 0.3781], ["C", 0.5, 0.3333, 0.3781], ["C", 0.6667, 0.6667, 0.3781], ["C", 0.8333, 0.0, 0.3781], ["C", 0.6667, 0.1667, 0.3781], ["C", 0.8333, 0.5, 0.3781], ["C", 0.0, 0.8333, 0.3781], ["C", 0.0, 0.3333, 0.3781], ["H", 0.1667, 0.6667, 0.3539], ["H", 0.3333, 0.0, 0.3539], ["H", 0.1667, 0.1667, 0.3539], ["H", 0.3333, 0.5, 0.3539], ["H", 0.5, 0.8333, 0.3539], ["H", 0.5, 0.3333, 0.3539], ["H", 0.6667, 0.6667, 0.3539], ["H", 0.8333, 0.0, 0.3539], ["H", 0.6667, 0.1667, 0.3539], ["H", 0.8333, 0.5, 0.3539], ["H", 0.0, 0.8333, 0.3539], ["H", 0.0, 0.3333, 0.3539], ["Si", 0.9999, 0.5083, 0.9998], ["Si", 0.1701, 0.8331, 0.9981], ["Si", 0.0003, 0.0007, 0.9982], ["Si", 0.1659, 0.3349, 0.0088], ["Si", 0.333, 0.6664, 0.0019], ["Si", 0.3312, 0.1682, 0.9983], ["Si", 0.5003, 0.4993, 0.0], ["Si", 0.668, 0.8324, 0.0001], ["Si", 0.5006, 0.9968, 0.9987], ["Si", 0.6662, 0.332, 0.9981], ["Si", 0.8265, 0.665, 0.9991], ["Si", 0.8326, 0.1662, 0.998], ["C", 0.1671, 0.6687, 0.015], ["C", 0.3343, 0.002, 0.0126], ["C", 0.1658, 0.1666, 0.0142], ["C", 0.3342, 0.4994, 0.0153], ["C", 0.5015, 0.8336, 0.0145], ["C", 0.499, 0.3317, 0.0131], ["C", 0.664, 0.6657, 0.0149], ["C", 0.8352, 0.0018, 0.0133], ["C", 0.6668, 0.1657, 0.013], ["C", 0.8298, 0.4997, 0.0139], ["C", 0.0002, 0.8329, 0.0122], ["C", 0.9983, 0.336, 0.0131], ["Si", 0.1664, 0.6679, 0.0572], ["Si", 0.3339, 0.0004, 0.0562], ["Si", 0.1666, 0.1656, 0.0577], ["Si", 0.3344, 0.5006, 0.0583], ["Si", 0.5007, 0.8343, 0.057], ["Si", 0.5005, 0.3328, 0.0564], ["Si", 0.6666, 0.6665, 0.0571], ["Si", 0.8333, 1.0, 0.0564], ["Si", 0.6663, 0.1661, 0.0562], ["Si", 0.8323, 0.5002, 0.0566], ["Si", 0.9998, 0.8328, 0.056], ["Si", 0.9986, 0.3337, 0.0575], ["C", 0.1667, 0.5, 0.0711], ["C", 0.3333, 0.8333, 0.0711], ["C", 0.1667, 1.0, 0.0711], ["C", 0.3333, 0.3333, 0.0711], ["C", 0.5, 0.6667, 0.0711], ["C", 0.5, 0.1667, 0.0711], ["C", 0.6667, 0.5, 0.0711], ["C", 0.8333, 0.8333, 0.0711], ["C", 0.6667, 1.0, 0.0711], ["C", 0.8333, 0.3333, 0.0711], ["C", 0.0, 0.6667, 0.0711], ["C", 0.0, 0.1667, 0.0711], ["Si", 0.1667, 0.5, 0.114], ["Si", 0.3333, 0.8333, 0.114], ["Si", 0.1667, 1.0, 0.114], ["Si", 0.3333, 0.3333, 0.114], ["Si", 0.5, 0.6667, 0.114], ["Si", 0.5, 0.1667, 0.114], ["Si", 0.6667, 0.5, 0.114], ["Si", 0.8333, 0.8333, 0.114], ["Si", 0.6667, 1.0, 0.114], ["Si", 0.8333, 0.3333, 0.114], ["Si", 0.0, 0.6667, 0.114], ["Si", 0.0, 0.1667, 0.114], ["C", 0.1667, 0.6667, 0.1283], ["C", 0.3333, 0.0, 0.1283], ["C", 0.1667, 0.1667, 0.1283], ["C", 0.3333, 0.5, 0.1283], ["C", 0.5, 0.8333, 0.1283], ["C", 0.5, 0.3333, 0.1283], ["C", 0.6667, 0.6667, 0.1283], ["C", 0.8333, 0.0, 0.1283], ["C", 0.6667, 0.1667, 0.1283], ["C", 0.8333, 0.5, 0.1283], ["C", 0.0, 0.8333, 0.1283], ["C", 0.0, 0.3333, 0.1283], ["Si", 0.1667, 0.6667, 0.171], ["Si", 0.3333, 0.0, 0.171], ["Si", 0.1667, 0.1667, 0.171], ["Si", 0.3333, 0.5, 0.171], ["Si", 0.5, 0.8333, 0.171], ["Si", 0.5, 0.3333, 0.171], ["Si", 0.6667, 0.6667, 0.171], ["Si", 0.8333, 0.0, 0.171], ["Si", 0.6667, 0.1667, 0.171], ["Si", 0.8333, 0.5, 0.171], ["Si", 0.0, 0.8333, 0.171], ["Si", 0.0, 0.3333, 0.171], ["C", 1.0, 0.5, 0.1851], ["C", 0.1667, 0.8333, 0.1851], ["C", 0.0, 0.0, 0.1851], ["C", 0.1667, 0.3333, 0.1851], ["C", 0.3333, 0.6667, 0.1851], ["C", 0.3333, 0.1667, 0.1851], ["C", 0.5, 0.5, 0.1851], ["C", 0.6667, 0.8333, 0.1851], ["C", 0.5, 1.0, 0.1851], ["C", 0.6667, 0.3333, 0.1851], ["C", 0.8333, 0.6667, 0.1851], ["C", 0.8333, 0.1667, 0.1851], ["Si", 1.0, 0.5, 0.228], ["Si", 0.1667, 0.8333, 0.228], ["Si", 0.0, 0.0, 0.228], ["Si", 0.1667, 0.3333, 0.228], ["Si", 0.3333, 0.6667, 0.228], ["Si", 0.3333, 0.1667, 0.228], ["Si", 0.5, 0.5, 0.228], ["Si", 0.6667, 0.8333, 0.228], ["Si", 0.5, 1.0, 0.228], ["Si", 0.6667, 0.3333, 0.228], ["Si", 0.8333, 0.6667, 0.228], ["Si", 0.8333, 0.1667, 0.228], ["C", 0.1667, 0.6667, 0.2423], ["C", 0.3333, 0.0, 0.2423], ["C", 0.1667, 0.1667, 0.2423], ["C", 0.3333, 0.5, 0.2423], ["C", 0.5, 0.8333, 0.2423], ["C", 0.5, 0.3333, 0.2423], ["C", 0.6667, 0.6667, 0.2423], ["C", 0.8333, 0.0, 0.2423], ["C", 0.6667, 0.1667, 0.2423], ["C", 0.8333, 0.5, 0.2423], ["C", 0.0, 0.8333, 0.2423], ["C", 0.0, 0.3333, 0.2423], ["H", 0.1667, 0.6667, 0.2665], ["H", 0.3333, 0.0, 0.2665], ["H", 0.1667, 0.1667, 0.2665], ["H", 0.3333, 0.5, 0.2665], ["H", 0.5, 0.8333, 0.2665], ["H", 0.5, 0.3333, 0.2665], ["H", 0.6667, 0.6667, 0.2665], ["H", 0.8333, 0.0, 0.2665], ["H", 0.6667, 0.1667, 0.2665], ["H", 0.8333, 0.5, 0.2665], ["H", 0.0, 0.8333, 0.2665], ["H", 0.0, 0.3333, 0.2665], ["O", 0.7003, 0.7019, 0.7148], ["O", 0.3328, 0.6569, 0.966], ["O", 0.2703, 0.3617, 0.7212], ["Zr", 0.6584, 0.5304, 0.6879], ["O", 0.9326, 0.3323, 0.8786], ["O", 0.8337, 0.6806, 0.6582], ["O", 0.6499, 0.4673, 0.7643], ["O", 0.316, 0.1711, 0.9611], ["O", 0.1182, 0.6744, 0.7284], ["O", 0.7946, 0.7655, 0.9048], ["O", 0.7537, 0.2802, 0.7761], ["Zr", 0.9143, 0.7875, 0.807], ["O", 0.9669, 0.1764, 0.7766], ["O", 0.5147, 0.5118, 0.6572], ["Zr", 0.908, 0.9314, 0.8729], ["O", 0.2814, 0.3204, 0.7854], ["Er", 0.8781, 0.506, 0.7531], ["Zr", 0.7366, 0.185, 0.8639], ["O", 0.3296, 0.1695, 0.6597], ["O", 0.6366, 0.9676, 0.7717], ["O", 0.8137, 0.569, 0.8175], ["O", 0.4261, 0.7193, 0.7233], ["Er", 0.2545, 0.9862, 0.8655], ["O", 0.6571, 0.3151, 0.8505], ["Zr", 0.4617, 0.1376, 0.6923], ["Zr", 0.8554, 0.9075, 0.693], ["O", 0.8267, 0.507, 0.7052], ["O", 0.9477, 0.0853, 0.9067], ["O", 0.2263, 0.169, 0.8434], ["Zr", 0.3413, 0.7816, 0.9313], ["O", 0.9928, 0.5183, 0.9637], ["O", 0.6733, 0.1652, 0.9077], ["Zr", 0.108, 0.1425, 0.8019], ["O", 0.2744, 0.467, 0.8475], ["O", 0.4956, 0.5038, 0.9634], ["Zr", 0.3794, 0.529, 0.8057], ["O", 0.4604, 0.2057, 0.7829], ["O", 0.5084, 0.4498, 0.8295], ["Zr", 0.8165, 0.1573, 0.75], ["O", 0.0249, 0.7155, 0.779], ["Er", 0.9837, 0.735, 0.9298], ["O", 0.6631, 0.3213, 0.9609], ["Zr", 0.6347, 0.3817, 0.8063], ["O", 0.0851, 0.9474, 0.9022], ["Zr", 0.6064, 0.6472, 0.9309], ["O", 0.3658, 0.9453, 0.9042], ["Zr", 0.499, 0.0413, 0.7915], ["O", 0.5211, 0.3468, 0.7096], ["O", 0.181, 0.8538, 0.6554], ["Zr", 0.3552, 0.3503, 0.8706], ["O", 0.2122, 0.5455, 0.7853], ["O", 0.8364, 0.1814, 0.6572], ["Er", 0.8593, 0.3688, 0.93], ["O", 0.8071, 0.6638, 0.9622], ["O", 0.0966, 0.9752, 0.781], ["Zr", 0.1444, 0.138, 0.9245], ["O", 0.0068, 0.8553, 0.7128], ["O", 0.3546, 0.6985, 0.6591], ["O", 0.4664, 0.5594, 0.7619], ["O", 0.9537, 0.3607, 0.7268], ["Zr", 0.4936, 0.8542, 0.6877], ["Er", 0.7243, 0.9932, 0.926], ["Zr", 0.6099, 0.7718, 0.749], ["O", 0.1656, 0.6212, 0.9119], ["O", 0.6664, 0.3385, 0.6588], ["O", 0.0043, 0.0095, 0.6581], ["O", 0.9919, 0.4958, 0.6576], ["O", 0.3397, 0.1857, 0.8986], ["O", 0.6996, 0.9416, 0.7163], ["Er", 0.2132, 0.7299, 0.8071], ["O", 0.2083, 0.3383, 0.9021], ["Er", 0.4773, 0.1497, 0.9311], ["O", 0.7298, 0.9812, 0.8699], ["Er", 0.2192, 0.5287, 0.7366], ["O", 0.5086, 0.0202, 0.6572], ["O", 0.4779, 0.7468, 0.8128], ["Zr", 0.1742, 0.1973, 0.6918], ["O", 0.0274, 0.8482, 0.8465], ["O", 0.4972, 0.9838, 0.9612], ["O", 0.8377, 0.1745, 0.961], ["O", 0.3644, 0.953, 0.8269], ["Er", 0.0355, 0.6949, 0.6845], ["Zr", 0.8342, 0.3234, 0.6864], ["O", 0.5395, 0.4979, 0.8954], ["O", 0.979, 0.1052, 0.7119], ["Zr", 0.6885, 0.9004, 0.8211], ["Zr", 0.1739, 0.8914, 0.7432], ["O", 0.9241, 0.0177, 0.8277], ["O", 0.1676, 0.324, 0.6587], ["O", 0.0192, 0.0193, 0.9617], ["O", 0.516, 0.7657, 0.9159], ["O", 0.1814, 0.8262, 0.961], ["O", 0.7482, 0.7613, 0.8441], ["O", 0.6735, 0.8506, 0.6593], ["O", 0.3706, 0.9355, 0.7081], ["Zr", 0.1368, 0.4964, 0.8761], ["Zr", 0.4247, 0.3415, 0.7501], ["O", 0.1311, 0.6344, 0.8497], ["O", 0.6768, 0.8313, 0.9633], ["O", 0.7558, 0.8095, 0.7844], ["O", 0.2874, 0.1179, 0.7242], ["O", 0.6619, 0.1807, 0.711], ["Er", 0.7353, 0.5632, 0.8674], ["O", 0.8575, 0.5398, 0.904], ["O", 0.6598, 0.0784, 0.8239], ["O", 0.3308, 0.8882, 0.7688]]}, "structure_after_r2scan": {"lattice_angstrom": [[9.228, 5.328, 0.0], [-9.228, 5.328, 0.0], [0.0, 0.0, 44.174]], "sites_fractional": [["Si", 0.0004, 0.4996, 0.6203], ["Si", 0.1698, 0.8375, 0.6199], ["Si", 0.0015, 0.0018, 0.6207], ["Si", 0.1672, 0.3333, 0.6218], ["Si", 0.3361, 0.6715, 0.6219], ["Si", 0.3323, 0.1671, 0.6215], ["Si", 0.5006, 0.5026, 0.6205], ["Si", 0.6683, 0.8373, 0.6215], ["Si", 0.5014, 0.0044, 0.62], ["Si", 0.666, 0.3345, 0.6207], ["Si", 0.8339, 0.6708, 0.6203], ["Si", 0.8347, 0.1687, 0.6202], ["C", 0.1677, 0.6674, 0.6068], ["C", 0.3357, 0.0041, 0.606], ["C", 0.1677, 0.1678, 0.6067], ["C", 0.3332, 0.5023, 0.6076], ["C", 0.5021, 0.837, 0.6068], ["C", 0.4993, 0.334, 0.6069], ["C", 0.6673, 0.6702, 0.6066], ["C", 0.8346, 0.0017, 0.6067], ["C", 0.6682, 0.1697, 0.6062], ["C", 0.8333, 0.5021, 0.6069], ["C", 0.0006, 0.8353, 0.6062], ["C", 0.002, 0.3346, 0.6064], ["Si", 0.167, 0.6664, 0.5638], ["Si", 0.3338, 0.0011, 0.5635], ["Si", 0.1669, 0.1667, 0.5638], ["Si", 0.3329, 0.5004, 0.5641], ["Si", 0.5004, 0.8338, 0.5638], ["Si", 0.4996, 0.3329, 0.5638], ["Si", 0.6669, 0.6676, 0.5637], ["Si", 0.8334, 0.0, 0.5637], ["Si", 0.6668, 0.1672, 0.5635], ["Si", 0.8331, 0.5003, 0.5637], ["Si", 0.9998, 0.8336, 0.5635], ["Si", 0.0007, 0.3335, 0.5636], ["C", 0.1667, 0.5, 0.5492], ["C", 0.3333, 0.8333, 0.5492], ["C", 0.1667, 1.0, 0.5492], ["C", 0.3333, 0.3333, 0.5492], ["C", 0.5, 0.6667, 0.5492], ["C", 0.5, 0.1667, 0.5492], ["C", 0.6667, 0.5, 0.5492], ["C", 0.8333, 0.8333, 0.5492], ["C", 0.6667, 1.0, 0.5492], ["C", 0.8333, 0.3333, 0.5492], ["C", 0.0, 0.6667, 0.5492], ["C", 0.0, 0.1667, 0.5492], ["Si", 0.1667, 0.5, 0.5064], ["Si", 0.3333, 0.8333, 0.5064], ["Si", 0.1667, 1.0, 0.5064], ["Si", 0.3333, 0.3333, 0.5064], ["Si", 0.5, 0.6667, 0.5064], ["Si", 0.5, 0.1667, 0.5064], ["Si", 0.6667, 0.5, 0.5064], ["Si", 0.8333, 0.8333, 0.5064], ["Si", 0.6667, 1.0, 0.5064], ["Si", 0.8333, 0.3333, 0.5064], ["Si", 0.0, 0.6667, 0.5064], ["Si", 0.0, 0.1667, 0.5064], ["C", 0.1667, 0.6667, 0.4921], ["C", 0.3333, 0.0, 0.4921], ["C", 0.1667, 0.1667, 0.4921], ["C", 0.3333, 0.5, 0.4921], ["C", 0.5, 0.8333, 0.4921], ["C", 0.5, 0.3333, 0.4921], ["C", 0.6667, 0.6667, 0.4921], ["C", 0.8333, 0.0, 0.4921], ["C", 0.6667, 0.1667, 0.4921], ["C", 0.8333, 0.5, 0.4921], ["C", 0.0, 0.8333, 0.4921], ["C", 0.0, 0.3333, 0.4921], ["Si", 0.1667, 0.6667, 0.4494], ["Si", 0.3333, 0.0, 0.4494], ["Si", 0.1667, 0.1667, 0.4494], ["Si", 0.3333, 0.5, 0.4494], ["Si", 0.5, 0.8333, 0.4494], ["Si", 0.5, 0.3333, 0.4494], ["Si", 0.6667, 0.6667, 0.4494], ["Si", 0.8333, 0.0, 0.4494], ["Si", 0.6667, 0.1667, 0.4494], ["Si", 0.8333, 0.5, 0.4494], ["Si", 0.0, 0.8333, 0.4494], ["Si", 0.0, 0.3333, 0.4494], ["C", 1.0, 0.5, 0.4352], ["C", 0.1667, 0.8333, 0.4352], ["C", 0.0, 0.0, 0.4352], ["C", 0.1667, 0.3333, 0.4352], ["C", 0.3333, 0.6667, 0.4352], ["C", 0.3333, 0.1667, 0.4352], ["C", 0.5, 0.5, 0.4352], ["C", 0.6667, 0.8333, 0.4352], ["C", 0.5, 1.0, 0.4352], ["C", 0.6667, 0.3333, 0.4352], ["C", 0.8333, 0.6667, 0.4352], ["C", 0.8333, 0.1667, 0.4352], ["Si", 1.0, 0.5, 0.3924], ["Si", 0.1667, 0.8333, 0.3924], ["Si", 0.0, 0.0, 0.3924], ["Si", 0.1667, 0.3333, 0.3924], ["Si", 0.3333, 0.6667, 0.3924], ["Si", 0.3333, 0.1667, 0.3924], ["Si", 0.5, 0.5, 0.3924], ["Si", 0.6667, 0.8333, 0.3924], ["Si", 0.5, 1.0, 0.3924], ["Si", 0.6667, 0.3333, 0.3924], ["Si", 0.8333, 0.6667, 0.3924], ["Si", 0.8333, 0.1667, 0.3924], ["C", 0.1667, 0.6667, 0.3781], ["C", 0.3333, 0.0, 0.3781], ["C", 0.1667, 0.1667, 0.3781], ["C", 0.3333, 0.5, 0.3781], ["C", 0.5, 0.8333, 0.3781], ["C", 0.5, 0.3333, 0.3781], ["C", 0.6667, 0.6667, 0.3781], ["C", 0.8333, 0.0, 0.3781], ["C", 0.6667, 0.1667, 0.3781], ["C", 0.8333, 0.5, 0.3781], ["C", 0.0, 0.8333, 0.3781], ["C", 0.0, 0.3333, 0.3781], ["H", 0.1667, 0.6667, 0.3539], ["H", 0.3333, 0.0, 0.3539], ["H", 0.1667, 0.1667, 0.3539], ["H", 0.3333, 0.5, 0.3539], ["H", 0.5, 0.8333, 0.3539], ["H", 0.5, 0.3333, 0.3539], ["H", 0.6667, 0.6667, 0.3539], ["H", 0.8333, 0.0, 0.3539], ["H", 0.6667, 0.1667, 0.3539], ["H", 0.8333, 0.5, 0.3539], ["H", 0.0, 0.8333, 0.3539], ["H", 0.0, 0.3333, 0.3539], ["Si", 0.9984, 0.5038, 0.999], ["Si", 0.1676, 0.8292, 0.9976], ["Si", 0.9991, 0.9988, 0.9986], ["Si", 0.1654, 0.3322, 0.0081], ["Si", 0.3308, 0.6626, 0.0013], ["Si", 0.3303, 0.1645, 0.9984], ["Si", 0.4995, 0.4967, 0.9999], ["Si", 0.6672, 0.8294, 0.9998], ["Si", 0.4981, 0.993, 0.9987], ["Si", 0.664, 0.3281, 0.9979], ["Si", 0.8267, 0.6626, 0.9987], ["Si", 0.8306, 0.1619, 0.9981], ["C", 0.1652, 0.665, 0.0145], ["C", 0.3323, 0.9982, 0.0126], ["C", 0.1656, 0.1646, 0.0143], ["C", 0.3333, 0.4971, 0.0152], ["C", 0.5, 0.83, 0.0142], ["C", 0.4981, 0.3292, 0.013], ["C", 0.6639, 0.6634, 0.0146], ["C", 0.8334, 0.9987, 0.0135], ["C", 0.665, 0.1625, 0.013], ["C", 0.829, 0.4968, 0.0134], ["C", 0.9992, 0.8307, 0.0121], ["C", 0.9972, 0.3326, 0.0129], ["Si", 0.1659, 0.6671, 0.0568], ["Si", 0.3335, 0.9996, 0.056], ["Si", 0.1668, 0.1657, 0.0577], ["Si", 0.3341, 0.5, 0.0581], ["Si", 0.5003, 0.8335, 0.0567], ["Si", 0.5004, 0.3324, 0.0563], ["Si", 0.6666, 0.666, 0.0569], ["Si", 0.8328, 0.9993, 0.0564], ["Si", 0.6659, 0.1654, 0.0561], ["Si", 0.8322, 0.4997, 0.0562], ["Si", 0.9995, 0.8323, 0.0558], ["Si", 0.9987, 0.3332, 0.0573], ["C", 0.1667, 0.5, 0.0711], ["C", 0.3333, 0.8333, 0.0711], ["C", 0.1667, 1.0, 0.0711], ["C", 0.3333, 0.3333, 0.0711], ["C", 0.5, 0.6667, 0.0711], ["C", 0.5, 0.1667, 0.0711], ["C", 0.6667, 0.5, 0.0711], ["C", 0.8333, 0.8333, 0.0711], ["C", 0.6667, 1.0, 0.0711], ["C", 0.8333, 0.3333, 0.0711], ["C", 0.0, 0.6667, 0.0711], ["C", 0.0, 0.1667, 0.0711], ["Si", 0.1667, 0.5, 0.114], ["Si", 0.3333, 0.8333, 0.114], ["Si", 0.1667, 1.0, 0.114], ["Si", 0.3333, 0.3333, 0.114], ["Si", 0.5, 0.6667, 0.114], ["Si", 0.5, 0.1667, 0.114], ["Si", 0.6667, 0.5, 0.114], ["Si", 0.8333, 0.8333, 0.114], ["Si", 0.6667, 1.0, 0.114], ["Si", 0.8333, 0.3333, 0.114], ["Si", 0.0, 0.6667, 0.114], ["Si", 0.0, 0.1667, 0.114], ["C", 0.1667, 0.6667, 0.1283], ["C", 0.3333, 0.0, 0.1283], ["C", 0.1667, 0.1667, 0.1283], ["C", 0.3333, 0.5, 0.1283], ["C", 0.5, 0.8333, 0.1283], ["C", 0.5, 0.3333, 0.1283], ["C", 0.6667, 0.6667, 0.1283], ["C", 0.8333, 0.0, 0.1283], ["C", 0.6667, 0.1667, 0.1283], ["C", 0.8333, 0.5, 0.1283], ["C", 0.0, 0.8333, 0.1283], ["C", 0.0, 0.3333, 0.1283], ["Si", 0.1667, 0.6667, 0.171], ["Si", 0.3333, 0.0, 0.171], ["Si", 0.1667, 0.1667, 0.171], ["Si", 0.3333, 0.5, 0.171], ["Si", 0.5, 0.8333, 0.171], ["Si", 0.5, 0.3333, 0.171], ["Si", 0.6667, 0.6667, 0.171], ["Si", 0.8333, 0.0, 0.171], ["Si", 0.6667, 0.1667, 0.171], ["Si", 0.8333, 0.5, 0.171], ["Si", 0.0, 0.8333, 0.171], ["Si", 0.0, 0.3333, 0.171], ["C", 1.0, 0.5, 0.1851], ["C", 0.1667, 0.8333, 0.1851], ["C", 0.0, 0.0, 0.1851], ["C", 0.1667, 0.3333, 0.1851], ["C", 0.3333, 0.6667, 0.1851], ["C", 0.3333, 0.1667, 0.1851], ["C", 0.5, 0.5, 0.1851], ["C", 0.6667, 0.8333, 0.1851], ["C", 0.5, 1.0, 0.1851], ["C", 0.6667, 0.3333, 0.1851], ["C", 0.8333, 0.6667, 0.1851], ["C", 0.8333, 0.1667, 0.1851], ["Si", 1.0, 0.5, 0.228], ["Si", 0.1667, 0.8333, 0.228], ["Si", 0.0, 0.0, 0.228], ["Si", 0.1667, 0.3333, 0.228], ["Si", 0.3333, 0.6667, 0.228], ["Si", 0.3333, 0.1667, 0.228], ["Si", 0.5, 0.5, 0.228], ["Si", 0.6667, 0.8333, 0.228], ["Si", 0.5, 1.0, 0.228], ["Si", 0.6667, 0.3333, 0.228], ["Si", 0.8333, 0.6667, 0.228], ["Si", 0.8333, 0.1667, 0.228], ["C", 0.1667, 0.6667, 0.2423], ["C", 0.3333, 0.0, 0.2423], ["C", 0.1667, 0.1667, 0.2423], ["C", 0.3333, 0.5, 0.2423], ["C", 0.5, 0.8333, 0.2423], ["C", 0.5, 0.3333, 0.2423], ["C", 0.6667, 0.6667, 0.2423], ["C", 0.8333, 0.0, 0.2423], ["C", 0.6667, 0.1667, 0.2423], ["C", 0.8333, 0.5, 0.2423], ["C", 0.0, 0.8333, 0.2423], ["C", 0.0, 0.3333, 0.2423], ["H", 0.1667, 0.6667, 0.2665], ["H", 0.3333, 0.0, 0.2665], ["H", 0.1667, 0.1667, 0.2665], ["H", 0.3333, 0.5, 0.2665], ["H", 0.5, 0.8333, 0.2665], ["H", 0.5, 0.3333, 0.2665], ["H", 0.6667, 0.6667, 0.2665], ["H", 0.8333, 0.0, 0.2665], ["H", 0.6667, 0.1667, 0.2665], ["H", 0.8333, 0.5, 0.2665], ["H", 0.0, 0.8333, 0.2665], ["H", 0.0, 0.3333, 0.2665], ["O", 0.6964, 0.6919, 0.715], ["O", 0.328, 0.6496, 0.9654], ["O", 0.2648, 0.352, 0.7218], ["Zr", 0.654, 0.5211, 0.6875], ["O", 0.9242, 0.311, 0.8823], ["O", 0.8318, 0.6746, 0.6585], ["O", 0.642, 0.4469, 0.7648], ["O", 0.3159, 0.1622, 0.9611], ["O", 0.1134, 0.6616, 0.7275], ["O", 0.7949, 0.7454, 0.9042], ["O", 0.7622, 0.2781, 0.777], ["Zr", 0.9053, 0.7709, 0.8076], ["O", 0.9588, 0.1562, 0.7772], ["O", 0.5124, 0.5068, 0.6572], ["Zr", 0.9054, 0.9132, 0.8732], ["O", 0.2768, 0.3033, 0.7858], ["Er", 0.8708, 0.4913, 0.7525], ["Zr", 0.7299, 0.1696, 0.8652], ["O", 0.3278, 0.1639, 0.6596], ["O", 0.6302, 0.9552, 0.7726], ["O", 0.8035, 0.5532, 0.8184], ["O", 0.4226, 0.7065, 0.723], ["Er", 0.248, 0.9744, 0.8662], ["O", 0.6546, 0.303, 0.852], ["Zr", 0.4574, 0.1287, 0.6925], ["Zr", 0.852, 0.899, 0.693], ["O", 0.823, 0.499, 0.7054], ["O", 0.9429, 0.0652, 0.9072], ["O", 0.2186, 0.1503, 0.8441], ["Zr", 0.3419, 0.7763, 0.9306], ["O", 0.9891, 0.5081, 0.9626], ["O", 0.6656, 0.1482, 0.9089], ["Zr", 0.1029, 0.1238, 0.8017], ["O", 0.2683, 0.4511, 0.848], ["O", 0.4954, 0.5001, 0.9633], ["Zr", 0.3738, 0.5141, 0.806], ["O", 0.4572, 0.1823, 0.784], ["O", 0.5001, 0.4291, 0.8299], ["Zr", 0.8112, 0.147, 0.7509], ["O", 0.0112, 0.6928, 0.779], ["Er", 0.9812, 0.7157, 0.9289], ["O", 0.6576, 0.3125, 0.9606], ["Zr", 0.6326, 0.3615, 0.8065], ["O", 0.0834, 0.9311, 0.9028], ["Zr", 0.6071, 0.6391, 0.9305], ["O", 0.3666, 0.9403, 0.9038], ["Zr", 0.4791, 0.0094, 0.7936], ["O", 0.5151, 0.3382, 0.7094], ["O", 0.1746, 0.8433, 0.6559], ["Zr", 0.3523, 0.3368, 0.8704], ["O", 0.2104, 0.535, 0.785], ["O", 0.8337, 0.1762, 0.6571], ["Er", 0.8463, 0.3533, 0.931], ["O", 0.8108, 0.66, 0.9617], ["O", 0.0931, 0.9574, 0.7808], ["Zr", 0.1418, 0.1251, 0.9248], ["O", 0.0044, 0.8453, 0.7127], ["O", 0.3521, 0.6921, 0.6589], ["O", 0.4615, 0.5452, 0.7623], ["O", 0.9489, 0.3498, 0.7271], ["Zr", 0.49, 0.8446, 0.6876], ["Er", 0.7274, 0.987, 0.9266], ["Zr", 0.6052, 0.7592, 0.7492], ["O", 0.1672, 0.625, 0.9092], ["O", 0.6644, 0.3337, 0.6588], ["O", 0.0016, 0.0035, 0.6582], ["O", 0.9886, 0.491, 0.6578], ["O", 0.3379, 0.1738, 0.8985], ["O", 0.696, 0.9316, 0.7172], ["Er", 0.1875, 0.7029, 0.8075], ["O", 0.2027, 0.3235, 0.9024], ["Er", 0.4727, 0.1388, 0.9312], ["O", 0.7313, 0.9694, 0.8702], ["Er", 0.2176, 0.5213, 0.7367], ["O", 0.5041, 0.0122, 0.6576], ["O", 0.4782, 0.7307, 0.8138], ["Zr", 0.1712, 0.1914, 0.6913], ["O", 0.025, 0.8288, 0.847], ["O", 0.4916, 0.9779, 0.9612], ["O", 0.8331, 0.1663, 0.961], ["O", 0.341, 0.9178, 0.8283], ["Er", 0.0282, 0.6851, 0.6845], ["Zr", 0.8316, 0.3162, 0.6863], ["O", 0.5358, 0.4869, 0.8954], ["O", 0.9759, 0.0959, 0.7115], ["Zr", 0.6849, 0.8864, 0.8219], ["Zr", 0.1713, 0.8781, 0.7425], ["O", 0.9204, 0.9943, 0.8274], ["O", 0.1648, 0.3194, 0.6588], ["O", 0.0178, 0.0208, 0.9623], ["O", 0.5193, 0.7613, 0.916], ["O", 0.1746, 0.8183, 0.9605], ["O", 0.7431, 0.7439, 0.8447], ["O", 0.6713, 0.846, 0.6594], ["O", 0.3675, 0.9263, 0.7089], ["Zr", 0.1273, 0.4757, 0.8769], ["Zr", 0.4187, 0.3266, 0.7504], ["O", 0.0937, 0.5788, 0.8464], ["O", 0.6787, 0.8274, 0.9629], ["O", 0.7493, 0.7935, 0.7846], ["O", 0.2842, 0.1081, 0.7244], ["O", 0.6579, 0.1733, 0.7109], ["Er", 0.729, 0.5462, 0.8675], ["O", 0.8487, 0.5208, 0.9042], ["O", 0.646, 0.06, 0.8255], ["O", 0.3158, 0.8595, 0.7698]]}, "definitions": "The barrier for holes is the channel's valence edge less the insulator's, and that for electrons is the insulator's conduction edge less the channel's. By our own rule, the glass's valence edge passes over one filled level for every 20 anions, which in oxides usually puts it 0.2 to 0.7 eV under the highest, and with nitrogen can put it further. Its conduction edge passes over up to as many empty levels that are spread over fewer than ten atoms.", "run_times": ["r²SCAN and HSE06 on the channel's crystal in our DFT code (8 atoms): 8 s on 16 vCPUs (Intel Xeon).", "melt, quench and vibrations of the glass with PET-MAD, 6 runs (97 atoms): 1,962 to 2,021 s each on 4 vCPUs (AMD EPYC).", "r²SCAN relaxation of the glass in our DFT code, 6 runs (97 atoms): 93 to 653 s each on 16 vCPUs (AMD EPYC, Intel Xeon).", "levels of the glass in our DFT code, once with HSE06 and twice with dielectric-dependent PBE0, 6 runs (97 atoms): 244 to 417 s each on 16 vCPUs (AMD EPYC, Intel Xeon).", "melt and quench of the insulator on the channel with PET-MAD, 10 runs (274 atoms): 633 to 9,001 s each on 16 vCPUs (AMD EPYC, Intel Xeon).", "r²SCAN relaxation of the stack in our DFT code, 10 runs (370 atoms): 206 to 594 s each on 16 vCPUs (AMD EPYC, Intel Xeon)."]}